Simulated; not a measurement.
{"formula": "C30H46", "space_group": "P-1", "property": "electric field gradients and quadrupole couplings", "method": {"name": "r²SCAN+rVV10", "program": "dft", "known_error": "In our tests on 74 crystals, 83 quadrupole couplings of various elements lay typically 10% from the measured ones, and within 25% four times in five, though small ones can be far off."}, "notes": ["The gradients are for atoms at rest. Vzz is the tensor's principal value of largest size. A coupling is the size of eQVzz/h, for the isotope's tabulated quadrupole moment Q (Stone, IAEA, INDC(NDS)-0833, 2021). A site's number counts its element's sites in the structure's order.", "Our tests had no ²H. Where water or a CH₃, NH₃ or NH₄ group turns, a measured coupling is an average, and can be far smaller.", "The remaining notes are on the crystal's structure and ground state.", "In a crystal of molecules, the gap in r²SCAN+rVV10 was typically 35 to 45% narrower than by G₀W₀ in our tests."], "caution": "Some of these results are doubtful; see the notes after them.", "structure": {"cell": {"a": 5.928, "b": 9.823, "c": 10.393, "alpha": 90.46, "beta": 95.21, "gamma": 105.98}, "sites": [["C", "2i", 0.0335, 0.4539, 0.3758], ["C", "2i", 0.0568, 0.3953, 0.2441], ["C", "2i", 0.0543, 0.8297, 0.9633], ["C", "2i", 0.1269, 0.6306, 0.5473], ["C", "2i", 0.1572, 0.2667, 0.2542], ["C", "2i", 0.1546, 0.7025, 0.9741], ["C", "2i", 0.1652, 0.5891, 0.4245], ["C", "2i", 0.1806, 0.2085, 0.1209], ["C", "2i", 0.1789, 0.644, 0.8413], ["C", "2i", 0.2, 0.114, 0.7], ["C", "2i", 0.2593, 0.2703, 0.7408], ["C", "2i", 0.3444, 0.6865, 0.3475], ["C", "2i", 0.4107, 0.8432, 0.3905], ["C", "2i", 0.4236, 0.0661, 0.6993], ["C", "2i", 0.4302, 0.3619, 0.6541], ["H", "2i", 0.0322, 0.8675, 0.0593], ["H", "2i", 0.0402, 0.184, 0.3067], ["H", "2i", 0.037, 0.6196, 0.0262], ["H", "2i", 0.0779, 0.0491, 0.7629], ["H", "2i", 0.0993, 0.305, 0.7388], ["H", "2i", 0.1091, 0.0986, 0.6018], ["H", "2i", 0.1804, 0.4765, 0.1938], ["H", "2i", 0.1806, 0.917, 0.9207], ["H", "2i", 0.2266, 0.7349, 0.5856], ["H", "2i", 0.2511, 0.1166, 0.1303], ["H", "2i", 0.2469, 0.5511, 0.8505], ["H", "2i", 0.2523, 0.879, 0.3946], ["H", "2i", 0.2662, 0.6807, 0.2469], ["H", "2i", 0.3097, 0.2894, 0.073], ["H", "2i", 0.3094, 0.7241, 0.7937], ["H", "2i", 0.3283, 0.2965, 0.3122], ["H", "2i", 0.3261, 0.7315, 0.0315], ["H", "2i", 0.3393, 0.2845, 0.8414], ["H", "2i", 0.3453, 0.355, 0.5551], ["H", "2i", 0.3808, 0.9541, 0.6692], ["H", "2i", 0.4734, 0.4733, 0.6851], ["H", "2i", 0.5018, 0.8573, 0.4885], ["H", "2i", 0.4874, 0.9245, 0.2022]], "relaxed_in": "r²SCAN+rVV10", "starting_structure": "a measured one from the Crystallography Open Database"}, "values": {"sites": {"C1": {"Vzz_1e21_V_per_m2": 2.5, "asymmetry": 0.33}, "C2": {"Vzz_1e21_V_per_m2": -0.43, "asymmetry": 0.3}, "C3": {"Vzz_1e21_V_per_m2": -0.34, "asymmetry": 0.17}, "C4": {"Vzz_1e21_V_per_m2": 2.47, "asymmetry": 0.23}, "C5": {"Vzz_1e21_V_per_m2": -0.44, "asymmetry": 0.72}, "C6": {"Vzz_1e21_V_per_m2": -0.27, "asymmetry": 0.22}, "C7": {"Vzz_1e21_V_per_m2": 2.58, "asymmetry": 0.3}, "C8": {"Vzz_1e21_V_per_m2": -0.28, "asymmetry": 0.22}, "C9": {"Vzz_1e21_V_per_m2": -0.34, "asymmetry": 0.77}, "C10": {"Vzz_1e21_V_per_m2": -0.29, "asymmetry": 0.44}, "C11": {"Vzz_1e21_V_per_m2": -0.43, "asymmetry": 0.3}, "C12": {"Vzz_1e21_V_per_m2": 0.34, "asymmetry": 0.77}, "C13": {"Vzz_1e21_V_per_m2": -0.33, "asymmetry": 0.29}, "C14": {"Vzz_1e21_V_per_m2": -0.26, "asymmetry": 0.41}, "C15": {"Vzz_1e21_V_per_m2": -0.59, "asymmetry": 0.91}, "H1": {"Vzz_1e21_V_per_m2": 2.78, "asymmetry": 0.01, "Vzz_axis": "towards a neighbouring C", "isotope": "2H", "quadrupole_coupling_size_MHz": 0.192, "highest_NQR_line_MHz": 0.145}, "H2": {"Vzz_1e21_V_per_m2": 2.72, "asymmetry": 0.02, "Vzz_axis": "towards a neighbouring C", "isotope": "2H", "quadrupole_coupling_size_MHz": 0.188, "highest_NQR_line_MHz": 0.142}, "H3": {"Vzz_1e21_V_per_m2": 2.71, "asymmetry": 0.01, "Vzz_axis": "towards a neighbouring C", "isotope": "2H", "quadrupole_coupling_size_MHz": 0.187, "highest_NQR_line_MHz": 0.141}, "H4": {"Vzz_1e21_V_per_m2": 2.78, "asymmetry": 0.02, "Vzz_axis": "towards a neighbouring C", "isotope": "2H", "quadrupole_coupling_size_MHz": 0.192, "highest_NQR_line_MHz": 0.145}, "H5": {"Vzz_1e21_V_per_m2": 2.79, "asymmetry": 0.02, "Vzz_axis": "towards a neighbouring C", "isotope": "2H", "quadrupole_coupling_size_MHz": 0.193, "highest_NQR_line_MHz": 0.145}, "H6": {"Vzz_1e21_V_per_m2": 2.69, "asymmetry": 0.02, "Vzz_axis": "towards a neighbouring C", "isotope": "2H", "quadrupole_coupling_size_MHz": 0.186, "highest_NQR_line_MHz": 0.14}, "H7": {"Vzz_1e21_V_per_m2": 2.69, "asymmetry": 0.02, "Vzz_axis": "towards a neighbouring C", "isotope": "2H", "quadrupole_coupling_size_MHz": 0.186, "highest_NQR_line_MHz": 0.14}, "H8": {"Vzz_1e21_V_per_m2": 2.71, "asymmetry": 0.02, "Vzz_axis": "towards a neighbouring C", "isotope": "2H", "quadrupole_coupling_size_MHz": 0.188, "highest_NQR_line_MHz": 0.141}, "H9": {"Vzz_1e21_V_per_m2": 2.92, "asymmetry": 0.08, "Vzz_axis": "towards a neighbouring C", "isotope": "2H", "quadrupole_coupling_size_MHz": 0.202, "highest_NQR_line_MHz": 0.155}, "H10": {"Vzz_1e21_V_per_m2": 2.75, "asymmetry": 0.01, "Vzz_axis": "towards a neighbouring C", "isotope": "2H", "quadrupole_coupling_size_MHz": 0.19, "highest_NQR_line_MHz": 0.143}, "H11": {"Vzz_1e21_V_per_m2": 2.74, "asymmetry": 0.02, "Vzz_axis": "towards a neighbouring C", "isotope": "2H", "quadrupole_coupling_size_MHz": 0.189, "highest_NQR_line_MHz": 0.143}, "H12": {"Vzz_1e21_V_per_m2": 2.76, "asymmetry": 0.01, "Vzz_axis": "towards a neighbouring C", "isotope": "2H", "quadrupole_coupling_size_MHz": 0.191, "highest_NQR_line_MHz": 0.144}, "H13": {"Vzz_1e21_V_per_m2": 2.65, "asymmetry": 0.02, "Vzz_axis": "towards a neighbouring C", "isotope": "2H", "quadrupole_coupling_size_MHz": 0.183, "highest_NQR_line_MHz": 0.138}, "H14": {"Vzz_1e21_V_per_m2": 2.71, "asymmetry": 0.01, "Vzz_axis": "towards a neighbouring C", "isotope": "2H", "quadrupole_coupling_size_MHz": 0.187, "highest_NQR_line_MHz": 0.141}, "H15": {"Vzz_1e21_V_per_m2": 2.73, "asymmetry": 0.02, "Vzz_axis": "towards a neighbouring C", "isotope": "2H", "quadrupole_coupling_size_MHz": 0.189, "highest_NQR_line_MHz": 0.142}, "H16": {"Vzz_1e21_V_per_m2": 2.72, "asymmetry": 0.02, "Vzz_axis": "towards a neighbouring C", "isotope": "2H", "quadrupole_coupling_size_MHz": 0.188, "highest_NQR_line_MHz": 0.142}, "H17": {"Vzz_1e21_V_per_m2": 2.76, "asymmetry": 0.02, "Vzz_axis": "towards a neighbouring C", "isotope": "2H", "quadrupole_coupling_size_MHz": 0.191, "highest_NQR_line_MHz": 0.144}, "H18": {"Vzz_1e21_V_per_m2": 2.72, "asymmetry": 0.01, "Vzz_axis": "towards a neighbouring C", "isotope": "2H", "quadrupole_coupling_size_MHz": 0.188, "highest_NQR_line_MHz": 0.141}, "H19": {"Vzz_1e21_V_per_m2": 2.69, "asymmetry": 0.02, "Vzz_axis": "towards a neighbouring C", "isotope": "2H", "quadrupole_coupling_size_MHz": 0.186, "highest_NQR_line_MHz": 0.14}, "H20": {"Vzz_1e21_V_per_m2": 2.79, "asymmetry": 0.02, "Vzz_axis": "towards a neighbouring C", "isotope": "2H", "quadrupole_coupling_size_MHz": 0.193, "highest_NQR_line_MHz": 0.145}, "H21": {"Vzz_1e21_V_per_m2": 2.78, "asymmetry": 0.03, "Vzz_axis": "towards a neighbouring C", "isotope": "2H", "quadrupole_coupling_size_MHz": 0.192, "highest_NQR_line_MHz": 0.146}, "H22": {"Vzz_1e21_V_per_m2": 2.71, "asymmetry": 0.02, "Vzz_axis": "towards a neighbouring C", "isotope": "2H", "quadrupole_coupling_size_MHz": 0.187, "highest_NQR_line_MHz": 0.141}, "H23": {"Vzz_1e21_V_per_m2": 2.7, "asymmetry": 0.01, "Vzz_axis": "towards a neighbouring C", "isotope": "2H", "quadrupole_coupling_size_MHz": 0.187, "highest_NQR_line_MHz": 0.141}}}, "ground_state": {"method": "r²SCAN+rVV10", "program": "dft", "energy_above_hull_meV_per_atom": 60, "magnetic_order": "none"}, "notes_on_the_results": {"notes": ["Where the asymmetry is near 1, Vzz's sign and axis say little."]}, "run_times": {"this_property": ["r²SCAN+rVV10 single point with electric field gradients (76 atoms, 84 k-points): 25 s on 16 vCPUs (AMD EPYC)."]}}